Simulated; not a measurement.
{"formula": "BaSrMn2O6", "space_group": "P6_3/mmc", "property": "refractive index and optical absorption", "method": {"name": "r²SCAN+U by independent particles, moved to HSE06's gap, without excitons, local fields, phonons or spin–orbit coupling", "program": "dft", "known_error": "We have no test on magnets, and in our tests on 54 other crystals with direct gaps over 1.2 eV, it missed the refractive index measured below the gap by 3% on average."}, "notes": ["In a magnet one shift for all transitions is crude, and those within an ion's own shell, which colour many such crystals, are missing.", "The onsets share the error of HSE06's gap. In our tests on 44 magnetic insulators of 3d metals, HSE06 missed the measured gap, mostly an edge of absorption, by 0.7 eV on average, and was usually too wide.", "The remaining notes are on the crystal's structure and ground state.", "In our tests on oxides, the gap in r²SCAN with a U missed measured ones by 0.5 eV on average, and was about as often too wide as too narrow.", "r²SCAN+U can choose the wrong magnetic order, or give one to a crystal that really has none."], "structure": {"cell": {"a": 5.566, "c": 9.108}, "sites": [["Ba", "2a", 0, 0, 0], ["Sr", "2c", "1/3", "2/3", 0.25], ["Mn", "4f", "1/3", "2/3", 0.6122], ["O", "6g", 0.5, 0, 0], ["O", "6h", 0.8146, 0.6292, 0.25]], "relaxed_in": "r²SCAN+U (U = 1.7 eV on Mn)", "starting_structure": "a calculated one from the Materials Project"}, "values": {"refractive_index_at_long_wavelengths": 2.3, "electronic_permittivity": 5.29, "refractive_index_at_589_nm": 2.42, "refractive_index_at_589_nm_by_polarisation": {"across c": 2.37, "along c": 2.51}, "birefringence_at_long_wavelengths": 0.116, "birefringence_at_589_nm": 0.144, "abbe_number": 14, "onset_of_direct_absorption_at_1_per_μm_eV": 3.69, "onset_above_band_gap_eV": 0.25, "onset_of_direct_absorption_at_10_per_μm_eV": 3.85, "direct_absorption_at_589_nm_per_μm": 0, "efficiency_of_an_ideal_solar_cell_0.5_μm_thick_by_direct_absorption_percent": 0.6}, "ground_state": {"method": "r²SCAN+U", "program": "dft", "energy_above_hull_meV_per_atom": 2, "magnetic_order": "antiferromagnetic"}, "notes_on_the_results": {"notes": ["Every transition is moved up by 1.17 eV, which makes the least direct gap 3.44 eV, as in HSE06. That is also its band gap.", "The transition across r²SCAN+U's least direct gap, at Γ, is forbidden or nearly so: its Kane energy 2|p|²/m is under 0.01 eV. The first transition at that point whose mean Kane energy is 1 eV or more lies 0.26 eV higher.", "The polarisations' onsets lie close together: their spread, from where one reaches 1 per μm to where all do, is 0.01 eV.", "Up to 10 eV, the mean ε₂, smoothed, has 6 peaks, of which the lowest in energy and the most prominent are 7.2 at 4.2 eV, 7.5 at 5.1 eV, 8.0 at 5.6 eV and 5.5 at 7.2 eV."]}, "run_times": {"this_property": ["HSE06 single point with band energies (20 atoms, 48 k-points, bands at 5 k-points, spin-polarised): 85 s on 16 vCPUs (AMD EPYC).", "r²SCAN+U single point with independent-particle optics, 2 runs (20 atoms, 196 k-points, spin-polarised): 44 s (1 k-point for the optics, 68 empty bands) and 10 min (96 empty bands) on 16 vCPUs (AMD EPYC).", "Together these used 3.3 vCPU-hours."]}}